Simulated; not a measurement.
{"property": "hyperfine couplings of a paramagnetic defect, as ESR and ENDOR would see them", "host": "β-Ga₂O₃", "formula": "Ga2O3", "defect": "C on a site of O next to C on a site of O", "symbol": "C_O–C_O", "charge": 1, "spin_S": "1/2", "lies_on": "site 1 of O's 3 kinds (3 Ga at a mean 1.91 Å in the crystal) and site 1 of O's 3 kinds (3 Ga at a mean 1.91 Å in the crystal)", "method": "Every coupling is calculated by DFT, and not measured, in the plane-wave PAW program VASP 6.6.1 (a patched build), with the tensors as in Szász, Hornos, Marsman and Gali (Phys. Rev. B 88, 075202). Each is under its method's name: the screened hybrid HSE06; DD-PBE0, an unscreened hybrid with a share of 1/ε∞ = 0.265 of exact exchange (with ε∞ from r²SCAN in our DFT code); the meta-GGA r²SCAN; or the GGA PBEsol. With less exact exchange a trapped carrier tends to spread further. The cell has 170 sites, on r²SCAN's lattice from our DFT code, with one mean-value k-point, a cutoff of 405 eV and the PAW files C, Ga_d_GW and O. The starting structure and the spin came from an earlier search over sites, shapes and spins, in r²SCAN and HSE06 in our DFT code. HSE06 relaxed it at that spin, aiming at forces under 0.05 eV/Å. Each method was then made self-consistent at that one structure and spin, from HSE06's orbitals. To show the one k-point's error, which is probably smaller in the hybrids, PBEsol was also run on a 2×2×2 Monkhorst–Pack mesh. The contact term includes VASP's perturbative term for the core's polarisation at C and O, which VASP finds with a GGA's potential in every method. It leaves out the frozen core's polarisation at Ga. The calculation is scalar-relativistic, with no spin–orbit coupling, and so has no g shift and no orbital term. It has no vibrations either. Nuclear spins, moments and abundances are from EasySpin's table, after Stone (IAEA INDC(NDS)-0658 and 0650).", "lab_check": "For nuclei other than transition-metal guests' own, the method passed its check against 73 measured couplings of 45 centres: HSE06's median error in a coupling's size was 7%, with 65 within 30%. DD-PBE0's was 7%, r²SCAN's 10% and PBEsol's 19%. HSE06's median error in 16 measured quadrupole couplings' sizes was 8%, and 58 of 71 centres had the point group of their source's model. Signs weren't checked, and many of the measured values were read from abstracts or from others' tables. Another 8 measured centres have no finished calculation.", "known_error": "In tests in HSE06 on a few centres, the largest coupling of the atom with the most spin changed by up to 7% in a cell twice as large (5 centres, in SiC, AlN, Si₃N₄ and HfO₂), by up to 3% with a higher cutoff and finer grids (9 centres), and by under 1% when relaxed further (10). In the first two of those tests, weaker couplings changed by up to 11% and 6%. All of those were at the Γ point. For five more centres in smaller cells of InGaZnO₄, In₂O₃ and ZnO, three of them at a mean-value point, the higher cutoff and finer grids changed none by over 4%. In narrower gaps the spin reaches further, and the errors are larger: for Se⁺ in Si, in PBEsol, 512 sites on a mesh changed the nearest Si's coupling by about 20%, and a weaker one by over a factor of two. Each PAW file was tested on a few small radicals or free ions, against all-electron X2C in PySCF in the same functional, with the coupling's operator by our own code. Each isotope below has VASP's error in a for the worst test with s-like spin, and for the worst with pure p or d spin, whose a comes from polarisation alone, where there was such a test. Those errors are percentages of the all-electron HSE06 value, and a positive one lies on the side away from zero. With p or d spin, much of r²SCAN's and PBEsol's difference from HSE06 in a is this error in the core's treatment, so b and the atoms' spins compare the functionals more fairly. The field gradients weren't tested in that way. Quadrupole couplings of B, Zn, Ga, Ge and In may be somewhat off. Searching 61 defects again, with three times the random moves, found a lower state at 7 of their 183 stable charges (4%).", "definitions": "Couplings are for H = S·A·I, with the state's whole spin S, and include the sign of the isotope's magnetic moment. The isotropic part a is the contact term. The axial part b is half of the dipolar principal value of largest size, so an axial tensor has a + 2b along its axis and a − b across it. At g = 2, 28.0 MHz splits a line by 1 mT. Vzz is the electric field gradient's principal value of largest size, and η is |Vxx − Vyy|/|Vzz|. In the methods other than HSE06, b and Vzz are from the principal values whose axes lie nearest to HSE06's. An atom's spin is the net spin, in electrons, of all the space that is nearer to it than to any other atom, so a vacancy's is shared among its neighbours. The parts by angular momentum are those within its PAW sphere, which misses much of a diffuse orbital and can take in some of a neighbour's. Places are in Å from the defect's middle. They and the axes are in the Cartesian frame of the primitive cell below. A small v is a vacancy.", "structure_in_HSE06": {"in_words": "One C lies 0.93 Å from a 3-fold site of O, with 1 C at 1.30 Å and 2 Ga at 1.97 to 2.13 Å. One C lies 0.93 Å from a 3-fold site of O, with 1 C at 1.30 Å and 2 Ga at 1.97 to 2.13 Å. Those two atoms are 1.30 Å apart.", "atoms_as_element_x_y_z_spin": ["C -0.59 0.20 0.20 0.24", "C 0.59 -0.20 -0.20 0.24", "Ga 1.71 -0.73 1.34 0.09", "Ga -1.71 0.73 -1.34 0.09", "Ga -1.51 -0.86 1.80 0.07", "Ga 1.51 0.86 -1.80 0.07"]}, "spin_on_all_atoms_by_element": {"HSE06": {"C": 0.47, "Ga": 0.33, "O": 0.2}, "DD-PBE0": {"C": 0.47, "Ga": 0.32, "O": 0.2}, "r²SCAN": {"C": 0.45, "Ga": 0.33, "O": 0.22}, "PBEsol": {"C": 0.44, "Ga": 0.31, "O": 0.25}, "PBEsol on the mesh": {"C": 0.44, "Ga": 0.32, "O": 0.25}}, "isotopes": {"¹³C": {"I": "1/2", "γ/2π_MHz/T": 10.708, "natural_abundance_percent": 1.07, "tests_on_radicals": {"with s-like spin": {"all_electron_a_in_HSE06_MHz": 288, "VASP's_error_percent": {"HSE06": 1, "r²SCAN": 9, "PBEsol": 5}}, "with pure p spin": {"all_electron_a_in_HSE06_MHz": 83.2, "VASP's_error_percent": {"HSE06": 5, "r²SCAN": 40, "PBEsol": 19}}, "VASP's_error_in_b_in_HSE06_percent": 3}}, "⁶⁹Ga": {"I": "3/2", "γ/2π_MHz/T": 10.248, "Q_barn": 0.171, "natural_abundance_percent": 60.108, "tests_on_radicals": {"with s-like spin": {"all_electron_a_in_HSE06_MHz": 1783, "VASP's_error_percent": {"HSE06": -1, "r²SCAN": -3, "PBEsol": 0}}, "with pure p spin": {"all_electron_a_in_HSE06_MHz": -310, "VASP's_error_percent": {"HSE06": 22, "r²SCAN": 31, "PBEsol": 5}}, "VASP's_error_in_b_in_HSE06_percent": -2}}, "¹⁷O": {"I": "5/2", "γ/2π_MHz/T": -5.774, "Q_barn": -0.0256, "natural_abundance_percent": 0.038, "tests_on_radicals": {"with s-like spin": {"all_electron_a_in_HSE06_MHz": -275, "VASP's_error_percent": {"HSE06": 3, "r²SCAN": 15, "PBEsol": 6}}, "with pure p spin": {"all_electron_a_in_HSE06_MHz": -58.8, "VASP's_error_percent": {"HSE06": 5, "r²SCAN": 69, "PBEsol": 19}}, "VASP's_error_in_b_in_HSE06_percent": 2}}}, "about_the_shells": "No symmetry was imposed on the runs. The approximate point group has those of the crystal's operations that keep the nearby atoms within 0.07 Å (0.2 Å in a flexible network, if its bonds match), and the main spins and their couplings within 15%, in HSE06 or on a mesh if one was run. Spins and tensors are averaged over it, since the supercell and its k-point often have less symmetry than the defect. Where they split like nuclei by more than that, the group found is too low. A shell is the nuclei of one element that lie about as far from the defect's middle and whose principal values match within about 5% of the largest, by symmetry or by chance. Its values are their mean, and its place, neighbours and axis are those of one of them. Only the defect's own atoms, those with the most spin and the most strongly coupled are given, and none that lies nearly as close to the defect's image in the next cell. The values are for one frozen structure, whose spin can be gathered on fewer atoms than ESR finds. A real centre that hops or tunnels between like distortions shows their average, and one on another of the host's sites may differ.", "approximate_point_group": "Ci", "shells": [{"nucleus": "¹³C", "count": 2, "role": "the defect's own and the one with the most spin in HSE06", "place_Å": "-0.59 0.20 0.20", "neighbours": "1 C at 1.30 Å and 2 Ga at 1.97 to 2.13 Å", "spin_on_each_atom": {"HSE06": 0.236, "DD-PBE0": 0.237, "r²SCAN": 0.226, "PBEsol": 0.219, "PBEsol on the mesh": 0.218}, "spin_in_its_sphere_in_HSE06": {"s": 0.003, "p": 0.115}, "isotropic_a_MHz": {"HSE06": -4.92, "DD-PBE0": -5.13}, "core's_part_of_a_in_HSE06_MHz": -25.2, "axial_b_MHz": {"HSE06": 24.2, "DD-PBE0": 24.3, "r²SCAN": 23.8, "PBEsol": 21.3, "PBEsol on the mesh": 21.2}, "principal_values_in_HSE06_MHz": [43.4, -29.8, -28.4], "axis_of_b_in_HSE06": "0.06 -0.41 0.91"}, {"nucleus": "⁶⁹Ga", "count": 2, "place_Å": "1.71 -0.73 1.34", "from_the_nearest_atom_with_the_most_spin_Å": 1.97, "neighbours": "3 O at 1.81 to 1.87 Å and 1 C at 1.97 Å", "spin_on_each_atom": {"HSE06": 0.086, "DD-PBE0": 0.086, "r²SCAN": 0.086, "PBEsol": 0.08, "PBEsol on the mesh": 0.08}, "spin_in_its_sphere_in_HSE06": {"s": 0.036, "p": 0.055, "d": 0.007}, "isotropic_a_MHz": {"HSE06": 687, "DD-PBE0": 687, "r²SCAN": 706, "PBEsol": 665, "PBEsol on the mesh": 660}, "axial_b_MHz": {"HSE06": 36.2, "DD-PBE0": 36.5, "r²SCAN": 35.3, "PBEsol": 32.9, "PBEsol on the mesh": 33.1}, "principal_values_in_HSE06_MHz": [759, 651, 650], "axis_of_b_in_HSE06": "0.55 -0.06 0.83", "quadrupole_coupling_eQVzz/h_MHz": {"HSE06": -18.7, "DD-PBE0": -18.8, "r²SCAN": -17.9, "PBEsol": -17.6, "PBEsol on the mesh": -17.7}, "η_in_HSE06": 0.6}, {"nucleus": "⁶⁹Ga", "count": 2, "place_Å": "-1.51 -0.86 1.80", "from_the_nearest_atom_with_the_most_spin_Å": 2.13, "neighbours": "5 O at 1.94 to 2.11 Å and 1 C at 2.13 Å", "spin_on_each_atom": {"HSE06": 0.073, "DD-PBE0": 0.072, "r²SCAN": 0.072, "PBEsol": 0.069, "PBEsol on the mesh": 0.069}, "spin_in_its_sphere_in_HSE06": {"s": 0.032, "p": 0.035, "d": 0.011}, "isotropic_a_MHz": {"HSE06": 595, "DD-PBE0": 594, "r²SCAN": 621, "PBEsol": 618, "PBEsol on the mesh": 629}, "axial_b_MHz": {"HSE06": 25.4, "DD-PBE0": 25.7, "r²SCAN": 24.9, "PBEsol": 23.1, "PBEsol on the mesh": 22.9}, "principal_values_in_HSE06_MHz": [646, 570, 570], "axis_of_b_in_HSE06": "0.40 0.66 -0.64", "quadrupole_coupling_eQVzz/h_MHz": {"HSE06": -7.91, "DD-PBE0": -7.99, "r²SCAN": -7.96, "PBEsol": -7.44, "PBEsol on the mesh": -7.37}, "η_in_HSE06": 0.5}, {"nucleus": "¹⁷O", "count": 2, "place_Å": "1.72 -0.78 -3.11", "from_the_nearest_atom_with_the_most_spin_Å": 3.18, "neighbours": "4 Ga at 1.90 to 2.11 Å", "spin_on_each_atom": {"HSE06": 0.015, "DD-PBE0": 0.015, "r²SCAN": 0.016, "PBEsol": 0.017, "PBEsol on the mesh": 0.017}, "spin_in_its_sphere_in_HSE06": {"s": 0.001, "p": 0.011}, "isotropic_a_MHz": {"HSE06": -10.5, "DD-PBE0": -10.5, "r²SCAN": -11.7, "PBEsol": -10.9, "PBEsol on the mesh": -11.8}, "core's_part_of_a_in_HSE06_MHz": 1.67, "axial_b_MHz": {"HSE06": -2.32, "DD-PBE0": -2.33, "r²SCAN": -2.42, "PBEsol": -2.47, "PBEsol on the mesh": -2.42}, "principal_values_in_HSE06_MHz": [-15.2, -8.27, -8.12], "axis_of_b_in_HSE06": "0.03 0.39 0.92", "quadrupole_coupling_eQVzz/h_MHz": {"HSE06": -2.6, "DD-PBE0": -2.6, "r²SCAN": -2.54, "PBEsol": -2.5, "PBEsol on the mesh": -2.5}, "η_in_HSE06": 0.53}, {"nucleus": "¹⁷O", "count": 2, "place_Å": "2.66 -2.27 1.45", "from_the_nearest_atom_with_the_most_spin_Å": 3.36, "neighbours": "3 Ga at 1.81 to 1.95 Å", "spin_on_each_atom": {"HSE06": 0.015, "DD-PBE0": 0.015, "r²SCAN": 0.017, "PBEsol": 0.018, "PBEsol on the mesh": 0.018}, "spin_in_its_sphere_in_HSE06": {"s": 0.001, "p": 0.012}, "isotropic_a_MHz": {"HSE06": -8.61, "DD-PBE0": -8.57, "r²SCAN": -10.3, "PBEsol": -8.95, "PBEsol on the mesh": -8.64}, "core's_part_of_a_in_HSE06_MHz": 2.0, "axial_b_MHz": {"HSE06": -2.8, "DD-PBE0": -2.8, "r²SCAN": -3.08, "PBEsol": -3.04, "PBEsol on the mesh": -3.02}, "principal_values_in_HSE06_MHz": [-14.2, -5.92, -5.71], "axis_of_b_in_HSE06": "0.55 -0.50 0.67", "quadrupole_coupling_eQVzz/h_MHz": {"HSE06": 6.77, "DD-PBE0": 6.75, "r²SCAN": 6.6, "PBEsol": 6.65, "PBEsol on the mesh": 6.66}, "η_in_HSE06": 0.07}, {"nucleus": "¹⁷O", "count": 2, "place_Å": "-1.23 -2.40 0.64", "from_the_nearest_atom_with_the_most_spin_Å": 2.72, "neighbours": "3 Ga at 1.83 to 1.95 Å", "spin_on_each_atom": {"HSE06": 0.018, "DD-PBE0": 0.018, "r²SCAN": 0.02, "PBEsol": 0.022, "PBEsol on the mesh": 0.022}, "spin_in_its_sphere_in_HSE06": {"s": 0.001, "p": 0.015}, "isotropic_a_MHz": {"HSE06": -6.91, "DD-PBE0": -6.93, "r²SCAN": -8.04, "PBEsol": -6.29, "PBEsol on the mesh": -6.75}, "core's_part_of_a_in_HSE06_MHz": 2.45, "axial_b_MHz": {"HSE06": -3.13, "DD-PBE0": -3.13, "r²SCAN": -3.32, "PBEsol": -3.45, "PBEsol on the mesh": -3.44}, "principal_values_in_HSE06_MHz": [-13.2, -3.95, -3.6], "axis_of_b_in_HSE06": "-0.23 0.93 0.27", "quadrupole_coupling_eQVzz/h_MHz": {"HSE06": 5.16, "DD-PBE0": 5.14, "r²SCAN": 5.01, "PBEsol": 5.1, "PBEsol on the mesh": 5.11}, "η_in_HSE06": 0.63}, {"nucleus": "¹⁷O", "count": 2, "place_Å": "-2.69 -0.80 -1.52", "from_the_nearest_atom_with_the_most_spin_Å": 2.9, "neighbours": "3 Ga at 1.83 to 1.92 Å", "spin_on_each_atom": {"HSE06": 0.011, "DD-PBE0": 0.011, "r²SCAN": 0.012, "PBEsol": 0.014, "PBEsol on the mesh": 0.014}, "spin_in_its_sphere_in_HSE06": {"s": 0.001, "p": 0.009}, "isotropic_a_MHz": {"HSE06": -7.04, "DD-PBE0": -7.04, "r²SCAN": -7.94, "PBEsol": -7.12, "PBEsol on the mesh": -6.57}, "core's_part_of_a_in_HSE06_MHz": 1.5, "axial_b_MHz": {"HSE06": -2.2, "DD-PBE0": -2.19, "r²SCAN": -2.37, "PBEsol": -2.42, "PBEsol on the mesh": -2.45}, "principal_values_in_HSE06_MHz": [-11.4, -4.92, -4.77], "axis_of_b_in_HSE06": "0.58 0.55 0.60", "quadrupole_coupling_eQVzz/h_MHz": {"HSE06": 6.54, "DD-PBE0": 6.52, "r²SCAN": 6.37, "PBEsol": 6.43, "PBEsol on the mesh": 6.44}, "η_in_HSE06": 0.1}, {"nucleus": "¹⁷O", "count": 2, "place_Å": "0.36 -0.80 2.63", "from_the_nearest_atom_with_the_most_spin_Å": 2.8, "neighbours": "4 Ga at 1.87 to 2.05 Å", "spin_on_each_atom": {"HSE06": 0.029, "DD-PBE0": 0.029, "r²SCAN": 0.032, "PBEsol": 0.035, "PBEsol on the mesh": 0.035}, "spin_in_its_sphere_in_HSE06": {"p": 0.023}, "isotropic_a_MHz": {"HSE06": 0.33, "DD-PBE0": 0.33, "r²SCAN": -2.15, "PBEsol": 0.8, "PBEsol on the mesh": 0.7}, "core's_part_of_a_in_HSE06_MHz": 4.17, "axial_b_MHz": {"HSE06": -5.3, "DD-PBE0": -5.29, "r²SCAN": -5.59, "PBEsol": -5.79, "PBEsol on the mesh": -5.81}, "principal_values_in_HSE06_MHz": [-10.3, 5.8, 5.47], "axis_of_b_in_HSE06": "0.97 -0.21 -0.13", "quadrupole_coupling_eQVzz/h_MHz": {"HSE06": -1.76, "DD-PBE0": -1.76, "r²SCAN": -1.7, "PBEsol": -1.73, "PBEsol on the mesh": -1.72}, "η_in_HSE06": 0.88}], "agreement_between_methods": {"about": "Each is against HSE06. The overlap is 1 − Σ|s − s′|/Σ(|s| + |s′|) over all atoms, and is 1 where their spins are the same. The counts and the mean are over the shells above that have a principal value of 5 MHz or more in HSE06, and the mean is of the changes' sizes, in the principal value whose axis lies nearest to that of HSE06's largest. DD-PBE0 has nearly HSE06's share of exact exchange in this host, so their agreement is little test.", "DD-PBE0": {"overlap_of_the_atoms'_spins": 1.0, "shells_with_the_same_sign_of_a": "8 of 8", "same_strongest_shell": true, "mean_change_in_the_largest_principal_value_percent": 0}, "r²SCAN": {"overlap_of_the_atoms'_spins": 0.98, "shells_with_the_same_sign_of_a": "6 of 8", "same_strongest_shell": true, "mean_change_in_the_largest_principal_value_percent": 15}, "PBEsol": {"overlap_of_the_atoms'_spins": 0.95, "shells_with_the_same_sign_of_a": "7 of 8", "same_strongest_shell": true, "mean_change_in_the_largest_principal_value_percent": 5}}, "host_crystal": {"space_group": "C2/m", "primitive_cell_Å": ["0.0000 3.0398 0.0000", "-1.3888 0.0000 5.6410", "6.1283 -1.5199 0.0022"], "supercell_matrix": [[-2, -2, -1], [-4, 1, 0], [1, -1, -2]], "nearest_image_Å": 12.6}, "run_times": ["a rough start in PBEsol or PBEsol+U, an HSE06 relaxation, and the couplings in HSE06 and then in the three other methods, and in PBEsol on a mesh, in VASP (170 atoms): 16,459 s on 32 vCPUs (AMD EPYC)."]}